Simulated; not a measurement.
{"formula": "K2SeO4", "space_group": "Pnma", "property": "band gap under pressure", "method": {"name": "r²SCAN, from cells of slightly less and more volume with the shape and atoms relaxed, at 0 K", "program": "dft", "known_error": "In our tests of r²SCAN on nine mostly stiff crystals without moments, the gap's dE/d ln V was on average 1.0 eV from the measured one and its dE/dP 7 meV per GPa, though a soft crystal's error per GPa can be many times that."}, "notes": ["The remaining notes are on the crystal's structure and ground state.", "The gap in r²SCAN is typically 20 to 30% too narrow, by our tests."], "caution": "Some of these results are doubtful; see the notes after them.", "structure": {"cell": {"a": 7.628, "b": 5.954, "c": 10.422}, "sites": [["K", "4c", 0.0043, 0.25, 0.2055], ["K", "4c", 0.3353, 0.25, 0.9183], ["Se", "4c", 0.2774, 0.25, 0.5795], ["O", "4c", 0.192, 0.25, 0.4336], ["O", "4c", 0.4922, 0.25, 0.5738], ["O", "8d", 0.2068, 0.024, 0.655]], "relaxed_in": "r²SCAN", "starting_structure": "a measured one from the Crystallography Open Database"}, "values": {"gap_slope_with_pressure_meV_per_GPa": 97.0, "gap_slope_with_log_volume_eV": -2.77, "least_direct_gap_slope_with_log_volume_eV": -2.77, "hydrostatic_bulk_modulus_GPa": 28.6}, "ground_state": {"method": "r²SCAN", "program": "dft", "energy_above_hull_meV_per_atom": 0, "band_gap_eV": 4.76, "magnetic_order": "none"}, "notes_on_the_results": {"notes": ["With 2% less and more volume (steps of 0.02 in ln V), and the shape and atoms relaxed, the pressure changes by +0.61 and −0.54 GPa, which is a bulk modulus of 28.6 GPa. Each 1% of volume changes a by 0.27%, b by 0.44% and c by 0.29%.", "The r²SCAN gap changes by +55 meV when squeezed and by −56 meV when stretched, so dE/d ln V is −2.77 eV and dE/dP is 97.0 meV per GPa.", "The gap stays direct, so the least direct gap has nearly the same slope.", "In this method a strain lowers the structure's energy, so it is mechanically unstable, and these results are for it with its symmetry kept."]}, "run_times": {"this_property": ["r²SCAN relaxation in a fixed cell, 8 runs (28 atoms, 80 k-points): from 12 s (4 steps) to 42 s (5 steps) on 16 vCPUs, summing to 3.7 min.", "r²SCAN single point with band energies, 3 runs (28 atoms, 24 k-points, bands at 52 k-points): 9 to 24 s each on 16 vCPUs, summing to 53 s.", "Together these used 73 vCPU-minutes."]}}